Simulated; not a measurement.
{"material": "amorphous SiO₂/largely crystalline HfO₂ with an oxide layer of 75% Mg and 25% La", "family": "dipole layers between amorphous silica and largely crystalline hafnia", "design": {"dopant": "La", "codopant": "Mg", "share": 75}, "added_cations_1e14_per_cm2": {"La": 1.81, "Mg": 5.44}, "method": "Learned potentials made this structure. NEP89 quenched the two films, and PET-MAD relaxed them, and then, with every mass set to 25 u, melted the middle of the stack at 5000 K, held it at 3200 K for 4.5 ps, cooled it to 1400 K in 9 ps and then to 100 K, and relaxed it. r²SCAN at 500 eV (PAW, Γ point, dipole correction) then relaxed it for up to 12 steps, towards 0.12 eV/Å. Atoms tagged 0 stayed where the potentials put them, and those tagged 2 moved as one body. The undoped stacks' and crystalline oxides' values were calculated beforehand in the DFT code, with the same PAW files. A threshold shift is the vacuum step of a blank, which is the same stack with a layer of HfO₂, less this stack's.", "check_against_measurements": "This method missed its check: for six elements, differences between mean shifts were 0.32 V off, where 0.25 was allowed and predicting no change gives 0.44. That supports a large change's direction, and not its size. The other quantities are unchecked.", "limits": "There is no silicon channel, gate metal or fixed charge, and the layer was put at the interface by hand. The potentials have no explicit long-range electrostatics. PET-MAD's energies favour large dipoles more than r²SCAN's do, so it probably exaggerates differences between layers. The slab's free faces can set its gap. The melt's height is fixed by an assumed volume for each oxide, which the added thickness mostly repeats.", "note": "This is one small glass. Its step scatters from glass to glass by 0.6 to 1.2 V, depending on the layer, so only the mean of many is a prediction. A state's shares are as the DFT code divides it among the atoms, and another division would give other shares.", "zero_of_the_shifts": "The blank only adds HfO₂ to HfO₂, which should shift nothing, yet its vacuum step lies 0.26 ± 0.05 V from that of the stack with no layer, for an unknown cause. So the zero of these shifts is unsure by about that much, and those from the blank were mostly more negative than the measured ones.", "threshold_shift_of_all_cells_V": {"mean": -0.414, "standard_error": 0.083, "cells": 127, "mean_from_the_stack_with_no_layer": -0.152}, "r2SCAN": {"vacuum_step_hafnia_less_silica_eV": -1.669, "slab_gap_eV": 3.807, "highest_filled_state_shares": {"Si": 0.04, "O": 0.94, "Hf": 0.0, "Mg": 0.01, "La": 0.0}, "lowest_empty_state_shares": {"Si": 0.01, "O": 0.41, "Hf": 0.58, "Mg": 0.01, "La": 0.0}, "threshold_shift_V": 0.273, "largest_force_left_eV_per_angstrom": 0.08, "dopants": {"La": {"effective_coordination_number": 4.38, "oxygen_bond_angstrom": 2.384, "share_of_its_oxygens_on_Si": 0.5, "share_of_its_oxygens_on_Hf": 0.5}, "Mg": {"effective_coordination_number": 4.08, "oxygen_bond_angstrom": 2.015, "share_of_its_oxygens_on_Si": 0.48, "share_of_its_oxygens_on_Hf": 0.7}}, "Si_O_Si_bridges": 41, "oxygens_on_one_Si": 15, "O_O_bonds": 0}, "structure_from_the_learned_potentials": {"cell_angstrom": [10.5, 10.5, 28.0], "elements": "Si O O Si O O O O O O O O O O Si O O O O Si O Si O Si O O O Si O O Si O Si Si O O O O O Si O O Si Si Si Si Si O O O O O O Si Si O O O Si Si Si Si O O O O O O Si Si O O O O Hf O O Hf Hf O O Hf O O O O O Hf Hf O O Hf Hf O O Hf O O O O O Hf O O O Hf Hf Hf O O Hf O O O Hf O O O O O O O O Hf O Hf Hf Hf Hf O O O O O O O O Hf Hf Hf Hf O O O Mg O Mg O Mg Mg Mg O La La O O O Mg O O O", "tags": "10011111001101001000000010101101100110010001010000011001001111001111100122122122222111111222112121112121222112121222112211221121211122121222111111111111111111111", "positions_angstrom": [[6.077, 5.975, 9.587], [6.033, 1.217, 6.179], [3.886, 8.082, 8.495], [3.913, 5.095, 11.592], [4.874, 3.768, 11.696], [10.493, 4.856, 12.192], [10.292, 0.644, 9.444], [7.085, 4.838, 10.081], [4.447, 2.524, 7.906], [1.002, 2.716, 5.142], [6.422, 2.29, 10.219], [7.848, 3.135, 11.846], [8.086, 0.843, 7.865], [1.676, 7.91, 9.695], [3.244, 1.565, 8.436], [6.092, 9.52, 7.711], [3.666, 5.537, 13.111], [9.304, 9.105, 7.914], [6.905, 5.936, 5.908], [1.547, 9.244, 5.746], [5.449, 5.414, 8.158], [9.769, 4.477, 8.375], [0.288, 3.91, 7.275], [2.596, 6.413, 5.869], [8.13, 9.733, 10.116], [10.462, 9.365, 5.467], [1.245, 9.926, 11.247], [6.982, 0.121, 6.882], [2.42, 4.976, 10.905], [4.822, 6.182, 10.688], [2.14, 1.703, 5.757], [6.208, 2.933, 19.1], [6.454, 8.861, 16.229], [4.805, 9.402, 8.682], [7.857, 9.764, 5.813], [8.93, 3.298, 9.165], [6.899, 8.221, 17.733], [8.753, 5.523, 7.685], [1.642, 5.239, 5.271], [6.136, 2.691, 11.819], [5.622, 3.816, 6.007], [9.032, 7.354, 5.85], [8.516, 5.862, 6.121], [4.596, 10.452, 18.146], [4.952, 2.414, 6.355], [0.966, 0.937, 10.594], [9.152, 8.893, 6.279], [4.192, 6.049, 5.85], [2.104, 0.169, 5.205], [2.278, 7.878, 5.164], [9.487, 4.816, 5.26], [2.358, 1.563, 9.868], [3.02, 8.238, 12.204], [5.515, 5.344, 6.522], [2.284, 7.912, 8.246], [5.184, 9.533, 10.195], [2.138, 6.531, 7.424], [2.01, 1.713, 7.393], [8.984, 10.374, 8.884], [1.732, 8.391, 11.247], [0.848, 5.504, 10.986], [7.695, 3.356, 10.185], [3.814, 0.082, 8.273], [1.738, 9.137, 7.35], [0.131, 5.266, 9.547], [0.875, 6.362, 14.697], [6.962, 7.334, 9.807], [5.848, 1.96, 13.184], [7.641, 8.394, 10.907], [0.465, 4.179, 5.685], [3.65, 2.209, 5.408], [6.561, 8.588, 12.152], [7.288, 9.99, 22.791], [2.04, 2.979, 22.809], [1.714, 8.355, 18.328], [2.041, 9.984, 22.796], [4.484, 6.476, 22.858], [1.886, 1.092, 18.646], [5.913, 2.979, 21.317], [9.728, 2.983, 22.855], [7.288, 2.986, 22.785], [0.668, 9.984, 21.325], [9.729, 6.486, 22.848], [0.772, 4.43, 16.943], [8.773, 6.182, 19.065], [9.841, 2.795, 14.692], [8.731, 10.154, 18.748], [9.683, 2.997, 16.664], [7.899, 8.996, 13.703], [2.04, 6.486, 22.807], [4.484, 2.974, 22.852], [0.67, 2.985, 21.334], [4.775, 3.641, 14.465], [8.747, 4.929, 16.47], [10.053, 4.734, 21.039], [9.812, 10.065, 17.0], [2.076, 8.232, 20.845], [5.921, 0.027, 19.096], [3.283, 9.708, 18.752], [1.21, 2.919, 19.239], [7.325, 8.233, 20.84], [7.236, 5.75, 15.351], [10.051, 8.235, 21.033], [1.11, 6.51, 19.149], [2.079, 4.736, 20.852], [8.583, 8.234, 22.422], [3.332, 1.226, 22.43], [1.832, 4.722, 18.642], [5.915, 6.214, 19.206], [7.326, 4.742, 20.836], [7.6, 1.388, 18.715], [4.483, 9.976, 22.855], [9.996, 8.039, 17.655], [9.729, 9.984, 22.848], [8.579, 1.234, 22.419], [7.323, 1.235, 20.833], [1.266, 9.434, 16.668], [6.301, 4.83, 17.062], [10.052, 1.237, 21.035], [4.796, 1.227, 21.034], [8.284, 1.356, 16.76], [5.835, 7.283, 15.812], [4.802, 4.73, 21.042], [3.332, 8.226, 22.431], [8.763, 3.097, 18.627], [8.361, 8.077, 18.967], [8.58, 4.734, 22.422], [4.79, 6.163, 17.499], [5.914, 9.98, 21.322], [5.168, 9.807, 16.786], [5.53, 2.426, 15.814], [0.772, 10.018, 19.219], [2.076, 1.239, 20.845], [4.8, 8.228, 21.04], [8.51, 7.028, 14.442], [7.29, 6.485, 22.801], [3.072, 7.231, 17.275], [0.67, 6.485, 21.33], [5.919, 6.48, 21.327], [3.335, 4.727, 22.435], [7.507, 4.745, 18.726], [0.427, 1.405, 17.22], [8.188, 9.274, 15.909], [4.093, 5.197, 15.671], [6.642, 1.058, 14.781], [8.349, 0.379, 13.562], [4.921, 3.075, 17.56], [6.524, 4.664, 13.992], [9.935, 6.63, 13.097], [10.283, 6.247, 16.427], [9.276, 1.961, 12.896], [3.074, 2.786, 14.052], [3.019, 7.147, 14.708], [1.273, 3.868, 13.949], [0.828, 7.057, 11.694], [3.832, 1.431, 17.967], [8.856, 7.992, 11.942], [4.784, 8.261, 11.468], [0.387, 1.865, 11.769], [6.184, 9.514, 14.659], [3.732, 4.557, 18.236]]}, "structure_after_r2SCAN": {"cell_angstrom": [10.5, 10.5, 28.0], "elements": "Si O O Si O O O O O O O O O O Si O O O O Si O Si O Si O O O Si O O Si O Si Si O O O O O Si O O Si Si Si Si Si O O O O O O Si Si O O O Si Si Si Si O O O O O O Si Si O O O O Hf O O Hf Hf O O Hf O O O O O Hf Hf O O Hf Hf O O Hf O O O O O Hf O O O Hf Hf Hf O O Hf O O O Hf O O O O O O O O Hf O Hf Hf Hf Hf O O O O O O O O Hf Hf Hf Hf O O O Mg O Mg O Mg Mg Mg O La La O O O Mg O O O", "tags": "10011111001101001000000010101101100110010001010000011001001111001111100122122122222111111222112121112121222112121222112211221121211122121222111111111111111111111", "positions_angstrom": [[6.12, 5.932, 9.556], [6.033, 1.217, 6.179], [3.886, 8.082, 8.495], [3.911, 4.965, 11.393], [4.786, 3.571, 11.444], [10.541, 4.67, 11.984], [10.299, 0.62, 9.413], [7.131, 4.802, 10.085], [4.447, 2.524, 7.906], [1.002, 2.716, 5.142], [6.405, 2.254, 9.939], [7.774, 2.88, 11.698], [8.086, 0.843, 7.865], [1.636, 7.87, 9.676], [3.244, 1.565, 8.436], [6.092, 9.52, 7.711], [3.573, 5.307, 12.908], [9.304, 9.105, 7.914], [6.905, 5.936, 5.908], [1.547, 9.244, 5.746], [5.449, 5.414, 8.158], [9.769, 4.477, 8.375], [0.288, 3.91, 7.275], [2.596, 6.413, 5.869], [8.151, 9.698, 10.11], [10.462, 9.365, 5.467], [1.212, 9.858, 11.222], [6.982, 0.121, 6.882], [2.46, 4.935, 10.62], [4.88, 6.11, 10.656], [2.14, 1.703, 5.757], [5.764, 2.377, 18.65], [5.965, 8.323, 15.798], [4.805, 9.402, 8.682], [7.857, 9.764, 5.813], [8.97, 3.266, 9.13], [6.24, 7.538, 17.305], [8.753, 5.523, 7.685], [1.642, 5.239, 5.271], [6.047, 2.485, 11.558], [5.622, 3.816, 6.007], [9.032, 7.354, 5.85], [8.516, 5.862, 6.121], [4.11, 9.896, 17.668], [4.952, 2.414, 6.355], [0.964, 0.876, 10.569], [9.152, 8.893, 6.279], [4.192, 6.049, 5.85], [2.104, 0.169, 5.205], [2.278, 7.878, 5.164], [9.487, 4.816, 5.26], [2.347, 1.533, 9.871], [2.964, 8.181, 12.196], [5.515, 5.344, 6.522], [2.284, 7.912, 8.246], [5.171, 9.551, 10.198], [2.138, 6.531, 7.424], [2.01, 1.713, 7.393], [8.982, 10.369, 8.868], [1.684, 8.322, 11.226], [0.91, 5.427, 10.867], [7.686, 3.292, 10.081], [3.814, 0.082, 8.273], [1.738, 9.137, 7.35], [0.116, 5.339, 9.467], [0.609, 5.962, 14.499], [7.025, 7.284, 9.608], [5.712, 1.577, 12.797], [7.683, 8.274, 10.755], [0.465, 4.179, 5.685], [3.65, 2.209, 5.408], [6.562, 8.317, 11.959], [6.816, 9.404, 22.341], [1.568, 2.393, 22.358], [1.279, 7.77, 17.939], [1.568, 9.397, 22.346], [4.011, 5.89, 22.407], [1.479, 0.544, 18.233], [5.44, 2.393, 20.867], [9.255, 2.397, 22.404], [6.815, 2.4, 22.334], [0.195, 9.398, 20.874], [9.257, 5.9, 22.398], [0.461, 3.842, 16.509], [8.302, 5.671, 18.739], [9.523, 2.416, 14.404], [8.228, 9.579, 18.385], [9.341, 2.475, 16.337], [7.772, 8.586, 13.562], [1.568, 5.9, 22.357], [4.012, 2.388, 22.402], [0.197, 2.399, 20.883], [4.517, 3.228, 14.103], [8.402, 4.424, 16.223], [9.581, 4.148, 20.589], [9.442, 9.514, 16.7], [1.604, 7.645, 20.395], [5.448, -0.532, 18.59], [2.806, 9.208, 18.356], [0.771, 2.361, 18.791], [6.852, 7.647, 20.39], [6.968, 5.308, 15.0], [9.579, 7.649, 20.583], [0.673, 5.912, 18.679], [1.607, 4.15, 20.402], [8.11, 7.648, 21.972], [2.86, 0.64, 21.98], [1.477, 4.152, 18.227], [5.5, 5.616, 18.816], [6.854, 4.155, 20.385], [7.142, 0.837, 18.271], [4.011, 9.39, 22.405], [9.544, 7.488, 17.339], [9.257, 9.398, 22.397], [8.107, 0.648, 21.968], [6.851, 0.648, 20.383], [0.826, 8.757, 16.218], [5.956, 4.371, 16.619], [9.58, 0.651, 20.584], [4.324, 0.641, 20.583], [7.907, 0.814, 16.357], [5.436, 6.781, 15.22], [4.329, 4.144, 20.592], [2.86, 7.64, 21.98], [8.34, 2.515, 18.266], [7.801, 7.522, 18.494], [8.107, 4.148, 21.972], [4.44, 5.664, 17.082], [5.442, 9.394, 20.872], [4.588, 9.168, 16.311], [5.209, 1.939, 15.44], [0.291, 9.477, 18.729], [1.604, 0.653, 20.395], [4.328, 7.642, 20.589], [8.339, 6.565, 14.2], [6.817, 5.899, 22.351], [2.738, 6.756, 16.948], [0.198, 5.898, 20.88], [5.446, 5.894, 20.877], [2.863, 4.141, 21.985], [7.121, 4.192, 18.298], [0.065, 0.82, 16.783], [7.739, 8.683, 15.722], [3.689, 4.622, 15.365], [6.416, 0.654, 14.449], [8.251, -0.044, 13.462], [4.478, 2.557, 17.136], [6.312, 4.211, 13.649], [9.835, 6.32, 12.906], [9.925, 5.75, 16.107], [9.078, 1.556, 12.688], [2.884, 2.402, 13.521], [2.669, 6.862, 14.429], [1.05, 3.456, 13.755], [0.867, 6.93, 11.688], [3.384, 0.889, 17.468], [8.867, 7.796, 11.797], [4.73, 8.336, 11.519], [0.303, 1.736, 11.755], [5.915, 9.13, 14.295], [3.375, 4.051, 17.876]]}, "run_times": ["melt and quench of 2 cells with the learned potential PET-MAD, 64 runs (161 atoms): 1,964 to 5,217 s each on 4 vCPUs (AMD EPYC, Intel Xeon).", "r²SCAN relaxation, 127 runs (161 atoms): 102 to 968 s each on 16 vCPUs (AMD EPYC, Intel Xeon).", "HSE06 single point, 4 runs (161 atoms): 380 to 702 s each on 16 vCPUs (AMD EPYC, Intel Xeon)."]}